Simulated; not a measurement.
{"formula": "TmCuSn", "space_group": "P6_3/mmc", "property": "band gap", "method": {"name": "HSE06, without phonons or spin–orbit coupling", "program": "our DFT code", "known_error": "In our tests HSE06 closed several narrow gaps, of up to 0.3 eV, and an optical one of 0.75 eV. A zero can also be false where the real crystal has a lower symmetry."}, "notes": ["The remaining notes are on the crystal's structure and ground state.", "A real form can lie above another if it is made at high pressure or temperature. DFT can also misrank two forms, as r²SCAN puts rutile above anatase, and hcp Co above bcc.", "Tm is calculated as trivalent, with its 4f electrons held in the core, so their moment and levels are left out. Its PAW file is pslibrary's, regenerated with an added f projector that was set by agreement with VASP.", "The ground state's values with spin–orbit coupling are our DFT code's without it, plus the changes that VASP finds in r²SCAN, since our DFT code can't add it with our PAW files that hold 4f electrons in the core."], "structure": {"cell": {"a": 4.448, "c": 7.311}, "sites": [["Tm", "2a", 0, 0, 0], ["Cu", "2c", "1/3", "2/3", 0.25], ["Sn", "2d", "1/3", "2/3", 0.75]], "relaxed_in": "r²SCAN", "starting_structure": "a calculated one from the Materials Project"}, "values": {"band_gap_eV": 0.0}, "ground_state": {"method": "r²SCAN", "program": "our DFT code", "energy_above_hull_meV_per_atom": 87, "band_gap_eV": 0.0, "band_gap_with_spin_orbit_eV": 0.0, "magnetic_order_without_4f_moments": "none"}, "notes_on_the_results": {"notes": ["The remaining notes are on the crystal's structure and ground state.", "The crystal lies 87 meV per atom above another structure of this formula, one built by analogy with a form of TmAuSn, in space group F-43m."]}, "run_times": {"this_property": ["Our DFT code, HSE06 single point with band energies (6 atoms, 144 k-points, bands at 3 k-points): 54 s on 16 vCPUs (AMD EPYC)."]}}